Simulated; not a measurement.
{"formula": "Gd2AlGe6", "space_group": "C2/m", "property": "altermagnetism and spin splitting", "method": {"name": "r²SCAN", "program": "dft", "known_error": "Its classing of a given order agreed with a second analysis for all 137 antiferromagnets in our tests, so it is as sure as the calculated order and structure."}, "notes": ["The remaining notes are on the crystal's structure and ground state.", "r²SCAN can choose the wrong magnetic order in a metal."], "structure": {"cell": {"a": 8.307, "b": 8.594, "c": 10.537, "beta": 101.85}, "sites": [["Gd", "8j", 0.0883, 0.2473, 0.3377], ["Al", "4i", 0.1981, 0, 0.8012], ["Ge", "4i", 0.0703, 0, 0.1163], ["Ge", "4i", 0.1471, 0, 0.5597], ["Ge", "4i", 0.3643, 0, 0.4145], ["Ge", "4i", 0.4912, 0, 0.1168], ["Ge", "8j", 0.2185, 0.2869, 0.8836]], "relaxed_in": "r²SCAN", "starting_structure": "a calculated one from the Materials Project"}, "values": {"is_altermagnet": false, "largest_spin_moment_within_a_sphere_μB": 7.1, "best_other_order_less_best_altermagnet_meV_per_magnetic_atom": -14}, "ground_state": {"method": "r²SCAN", "program": "dft", "energy_above_hull_meV_per_atom": 30, "magnetic_order": "antiferromagnetic"}, "notes_on_the_results": {"notes": ["In the calculated order, spins are parallel out to 4.15 Å, and opposed in all of the Gd–Gd pairs at 4.25 Å and in all at 4.34 Å. The real crystal's pattern can be another.", "It isn't an altermagnet, since a translation takes one spin's atoms to the other's, which makes the two spins' bands the same at every k-point. Of the orders that were searched, the best altermagnet lies 14 meV per Gd higher. That compares the best order of each sort on the structure and k-points of the search's rougher runs, and so leaves out what each gains by relaxing."]}}